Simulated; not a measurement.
{"property": "core-level binding energies and their shifts (XPS)", "surface": "β-Si₃N₄(0001) with 6.0 OH and 6.0 NH per nm²", "species": "Zr(NMe2)4 (tetrakis(dimethylamido)zirconium), after a reaction on the surface. It has become C8H25N4Zr (with H from the slab, bonded to the surface's O). Within the slab 1 O–H bond opened.", "structure_from": "r²SCAN+rVV10 in our DFT code relaxed it, after a search with a learned potential. That search was for the whole adsorbate and met this product on the way, so other products may lie lower, and the barrier to it wasn't calculated. In that functional it lies at -2.15 eV from the clean slab and the free adsorbate.", "series": ["Core levels of the products of the adsorption of compounds of Zr on β-Si₃N₄(0001) with 6.0 OH and 6.0 NH per nm², changing the ligands", "Core levels of the products of the adsorption of the compounds M(NMe2)4 on β-Si₃N₄(0001) with 6.0 OH and 6.0 NH per nm², changing the central atom M", "Core levels of the products of the adsorption of Zr(NMe2)4 on β-Si₃N₄(0001), changing how the surface is ended"], "slab": "The slab was cut from the bulk crystal, with five atomic planes. Its lowest layers are held at the bulk's places, and their cut bonds are capped with H. Its top was annealed with the learned potential PET-MAD-S 1.6, and r²SCAN+rVV10 then chose among several forms. Here its cell has 45 Si, 64 N, 60 H, 9 O, Zr and 8 C in all, on 1.50 nm², which makes 0.67 of the added species per nm². The crystal's own narrow channels run straight through the slab, to its held back. Its lowest empty level lies at its back. The clean face is metastable, as a rearranged form of a slab of 150 atoms lies about 5.2 eV lower in r²SCAN+rVV10.", "definition": "A binding energy is the energy that takes one electron out of that atom's core shell, with the other electrons relaxed and the nuclei held, as in the main line of an X-ray photoelectron spectrum (XPS). It counts from the clean face's vacuum level, with the substrate's own lines held where they are on the clean face, as spectra are aligned in practice. A measured spectrum counts from the sample's Fermi level, and so lies several eV lower, so it's the distances between the lines here, the substrate's included, that compare with one. A shift is this line less the other, so that a positive one is a higher binding energy. Its initial-state part is the change in the depth of the shell's Kohn–Sham level without a hole, and its final-state part is the rest, which is negative where the hole is better screened. Satellites, multiplets and vibrations are left out.", "method": "Plane-wave PAW DFT in VASP 6.6.1, in r²SCAN, HSE06 and PBEsol, all on that one structure, with a cutoff of 450 eV, real-space projectors, Gaussian smearing of 0.05 eV, the Γ point, and the Coulomb kernel cut off across the vacuum. The PAW files are Si_GW, N_GW, H, O, Zr_sv and C. Each energy is the difference of two self-consistent total energies, with and without the hole (ΔSCF). The hole is spherical and has no spin, and the rest of the core is frozen. The runs have no spin. The electron leaves the slab. Our own classical correction turns the thin slab, with a hole in every cell, into a thick solid with one hole. It treats the hole as a charge in a layered dielectric (after Komsa and Pasquarello, Phys. Rev. Lett. 110, 095505, 2013), whose permittivity is the slab's own answer to a field in r²SCAN. With a hole the bands' fillings are held, with few or no empty bands, so VASP's warnings of too few bands and of their order are expected. The energy is minimised until a step gains under 3 meV, or for at most 16 steps (twice, if those still gain over 30), in PBEsol from the ground state's orbitals, and then in each other functional from the last one's. That aims at the state which grows out of the ground state, though where the hole pulls an empty level down, electrons can drift into it. Charges are Bader's, from critic2, and count the hole's own. They're only a rough guide to a shift, since a hole makes its atom's basin swell, and the border between two atoms of one element moves easily. So a species' gain of Bader electrons overstates what the hole draws from the slab, most of all where its atom is bonded to the surface. A bond here is a distance within about 0.4 Å of the sum of two covalent radii.", "scale": "The calculation gives only differences, so each functional is made to match one measured line of each element, which no shift depends on: Zr 3d5/2 at 178.8 eV from the Fermi level in zirconium (as given by the X-Ray Data Booklet), with HSE06 made to match r²SCAN on ZrCl4 gas instead; N 1s at 405.52 eV in NH3 gas (as given by Jana and Herbert, 2023); C 1s at 290.84 eV in CH4 gas (as given by Wang and Chong, 2025); O 1s at 539.9 eV in H2O gas (as given by Ozaki et al., 2016); Si 2p3/2 at 107.1 eV in SiH4 gas (our estimate from the 107.3 eV that Ozaki et al., 2016 give for Si 2p, which we take for the doublet's centre). ", "known_errors": "Our lab check was on OH, water and small molecules on oxides, half of them on TiO₂. r²SCAN missed 14 measured shifts between two lines of one element in one sample by 0.30 eV on average, or 11% of their mean size (HSE06 by 0.31 eV and PBEsol by 0.29 eV), and by 1.1 at most, and had the right sign in 14 of the 14 of 0.2 eV or more. It missed 4 distances between lines of unlike elements by 0.34 eV on average, or 0.16% (HSE06 by 0.26 eV and PBEsol by 0.53 eV), and by 0.5 at most. That met our own marks. It had no case like this one, with such a species on this sort of substrate, so these values' errors may be larger. A transition metal's own line in a compound is less sure: r²SCAN missed 6 measured shifts of Ti, Cr, Fe and Co between gases by 0.45 eV on average, or 18% (HSE06 by 0.30 eV). The scale of Zr is set in a metallic crystal, and carries over to other materials less well. On such scales r²SCAN's binding energies of gases were off from measurements by -0.1 to +0.1 eV for Sn, -1.2 to -0.3 eV for Ti, -1.1 to -0.3 eV for Cr, +0.3 to +0.4 eV for Fe and +0.2 to +0.9 eV for Co (at most 0.3%), and no other element was tested. A distance between such a line and another element's has that error too, and shifts between like compounds should be surer. On the molecules by which we chose the PAW files, r²SCAN's shifts differed on average from those of all-electron PySCF, whose whole core relaxes, by 0.05 eV for Zr (2%; 4 molecules; 0.05 eV in the final-state part alone), 0.04 eV for N (1%; 8 molecules; 0.02 eV in the final-state part alone), 0.05 eV for C (1%; 10 molecules; 0.03 eV in the final-state part alone), 0.03 eV for O (2%; 8 molecules; 0.05 eV in the final-state part alone) and 0.18 eV for Si (7%; 6 molecules; 0.11 eV in the final-state part alone). In tests on a few insulators and semiconductors, a line moved by 0.03 eV on average and 0.16 at most with the holes twice as far apart, at the same coverage (21 holes, in PBEsol); by 0.03 eV on average and 0.10 at most with a thicker slab (9 holes, in PBEsol); by 0.01 eV on average and 0.08 at most with a finer k-mesh (15 holes, in PBEsol); by 0.03 eV on average and 0.13 at most with a cutoff of 600 eV and exact projectors (9 holes, in r²SCAN). Between our thin slabs of one compound, the distance of the substrate's own lines from each other varies by up to about 0.4 eV (0.7 in SrTiO₃). No shift of a surface species from a free molecule was checked against measurements, and such a one also has the error of the face's vacuum level. The lines are for this coverage, and include the field of the species in the other cells. In three PBEsol tests outside metals, a quarter of the coverage moved a line by 0.14 to 0.37 eV, or 14 to 27% of the species' change to the vacuum level. A line also depends on its structure: bonds 0.02 Å shorter moved one molecule's Hf 4f by 0.22 eV.", "substrate": {"about": "Its own lines are of a hole on one atom near the clean slab's middle, which is only 4 Å under its outermost atoms, moved by their initial-state shifts to the mean of that element's atoms there.", "binding_energy_eV": {"Si 2p3/2": {"r²SCAN": 107.09, "HSE06": 107.14, "PBEsol": 106.93}, "N 1s": {"r²SCAN": 402.82, "HSE06": 402.9, "PBEsol": 402.92}}, "standard_deviation_of_those_atoms'_levels_in_r²SCAN_eV": {"Si": 0.03, "N": 0.1}, "electronic_permittivity_in_the_slab's_middle_in_r²SCAN": 4.1, "change_of_the_vacuum_level_from_the_clean_face's_in_r²SCAN_eV": -1.01}, "lines": [{"line": "Zr 3d5/2", "atom": "Zr1", "which_is": "Zr in C8H25N4Zr, bonded to 4 N, and to O of the surface", "atoms_like_it_with_itself": 1, "bond_lengths_ang": {"N": [2.02, 2.12, 2.14, 2.38], "surface O": [2.16]}, "height_over_the_clean_face's_outermost_heavy_atom_ang": 2.1, "binding_energy_eV": {"r²SCAN": 186.33, "HSE06": 186.35, "PBEsol": 185.99}, "shifts": [{"from": "free Zr(NMe2)4's Zr bonded to 4 N", "eV": {"r²SCAN": 1.11, "HSE06": 1.13, "PBEsol": 1.06}, "initial-state_part_in_r²SCAN_eV": 1.91, "final-state_part_in_r²SCAN_eV": -0.8}], "in_r²SCAN": {"bader_charge_without_and_with_the_hole_e": [2.41, 2.32], "species'_gain_of_bader_electrons_with_the_hole": 0.16, "correction_for_the_hole's_images_already_included_eV": 2.53}}, {"line": "N 1s", "atom": "N2", "which_is": "N in C8H25N4Zr, bonded to H, 2 C and Zr", "atoms_like_it_with_itself": 1, "bond_lengths_ang": {"H": [1.02], "C": [1.48, 1.48], "Zr": [2.38]}, "height_over_the_clean_face's_outermost_heavy_atom_ang": 1.8, "binding_energy_eV": {"r²SCAN": 405.84, "HSE06": 405.95, "PBEsol": 405.87}, "shifts": [{"from": "the substrate's own line", "eV": {"r²SCAN": 3.02, "HSE06": 3.05, "PBEsol": 2.96}, "initial-state_part_in_r²SCAN_eV": 2.2, "final-state_part_in_r²SCAN_eV": 0.82}, {"from": "free Zr(NMe2)4's N bonded to 2 C and Zr", "eV": {"r²SCAN": 3.0, "HSE06": 3.08, "PBEsol": 2.86}, "initial-state_part_in_r²SCAN_eV": 3.27, "final-state_part_in_r²SCAN_eV": -0.27}], "in_r²SCAN": {"bader_charge_without_and_with_the_hole_e": [-1.21, -1.22], "species'_gain_of_bader_electrons_with_the_hole": 0.08, "correction_for_the_hole's_images_already_included_eV": 2.44}}, {"line": "C 1s", "atom": "C3", "which_is": "C in C8H25N4Zr, bonded to 3 H and N", "atoms_like_it_with_itself": 8, "bond_lengths_ang": {"H": [1.09, 1.1, 1.1], "N": [1.46]}, "height_over_the_clean_face's_outermost_heavy_atom_ang": 2.8, "binding_energy_eV": {"r²SCAN": 291.03, "HSE06": 291.05, "PBEsol": 290.98}, "shifts": [{"from": "free Zr(NMe2)4's C bonded to 3 H and N (the mean of 8 such atoms, at 290.89 eV in r²SCAN, which lie from 290.81 to 290.98)", "eV": {"r²SCAN": 0.13, "HSE06": 0.13, "PBEsol": 0.11}, "initial-state_part_in_r²SCAN_eV": 0.96, "final-state_part_in_r²SCAN_eV": -0.83}], "in_r²SCAN": {"bader_charge_without_and_with_the_hole_e": [0.34, -0.77], "species'_gain_of_bader_electrons_with_the_hole": 0.08, "range_of_the_like_atoms'_initial-state_shifts_from_this_one_eV": [-0.15, 0.69], "correction_for_the_hole's_images_already_included_eV": 2.52}}, {"line": "N 1s", "atom": "N4", "which_is": "N in C8H25N4Zr, bonded to 2 C and Zr", "atoms_like_it_with_itself": 3, "bond_lengths_ang": {"C": [1.46, 1.46], "Zr": [2.14]}, "hydrogen_bonds": ["accepted from O, 1.81 Å from the H"], "height_over_the_clean_face's_outermost_heavy_atom_ang": 1.9, "binding_energy_eV": {"r²SCAN": 403.36, "HSE06": 403.4, "PBEsol": 403.5}, "shifts": [{"from": "the substrate's own line", "eV": {"r²SCAN": 0.53, "HSE06": 0.5, "PBEsol": 0.59}, "initial-state_part_in_r²SCAN_eV": 0.23, "final-state_part_in_r²SCAN_eV": 0.3}, {"from": "free Zr(NMe2)4's N bonded to 2 C and Zr", "eV": {"r²SCAN": 0.51, "HSE06": 0.53, "PBEsol": 0.49}, "initial-state_part_in_r²SCAN_eV": 1.3, "final-state_part_in_r²SCAN_eV": -0.79}], "in_r²SCAN": {"bader_charge_without_and_with_the_hole_e": [-1.28, -1.2], "species'_gain_of_bader_electrons_with_the_hole": 0.11, "range_of_the_like_atoms'_initial-state_shifts_from_this_one_eV": [-0.27, 0.03], "correction_for_the_hole's_images_already_included_eV": 2.47}}, {"line": "O 1s", "atom": "O5", "which_is": "surface O bonded to Si, and to Zr of the species", "atoms_like_it_with_itself": 1, "bond_lengths_ang": {"Si": [1.61], "species Zr": [2.16]}, "hydrogen_bonds": ["accepted from N, 2.18 Å from the H", "accepted from N, 1.79 Å from the H"], "height_over_the_clean_face's_outermost_heavy_atom_ang": 0.0, "binding_energy_eV": {"r²SCAN": 535.88, "HSE06": 535.87, "PBEsol": 535.96}, "in_r²SCAN": {"bader_charge_without_and_with_the_hole_e": [-1.54, -0.9], "correction_for_the_hole's_images_already_included_eV": 2.27}}], "agreement_of_the_functionals": {"shifts_whose_sign_they_agree_on": 6, "shifts_whose_sign_they_disagree_on": 0, "their_mean_span": "0.09 eV, or 6% of the shifts' mean size"}, "clean_face's_top_atoms'_binding_energies_in_r²SCAN_eV": ["O bonded to H and Si, 0.0 Å deep: 537.84", "N bonded to H and 2 Si, 1.4 Å deep: 403.61", "N bonded to 3 Si, 1.2 Å deep: 402.98", "N bonded to 3 Si, 2.8 Å deep: 403.04"], "structure": {"about": "In Å, with z along the outward normal. The atoms with lines are numbered, and the rest of the species and the slab's nearest atoms follow.", "cell_ang": [[13.158, 0.0, 0.0], [-6.579, 11.395, 0.0], [0.0, 0.0, 25.0]], "atoms": ["Zr1 0.00 0.00 0.00", "N2 1.35 -1.93 -0.33", "C3 -3.02 -0.91 0.61", "N4 -2.12 -0.10 -0.20", "O5 0.25 0.02 -2.15", "H 1.55 -2.03 -1.32", "C 0.49 -3.08 0.03", "C 2.65 -2.05 0.38", "H 0.86 -3.99 -0.45", "H 0.50 -3.21 1.10", "H -0.53 -2.91 -0.31", "H 2.51 -1.78 1.42", "H 3.39 -1.39 -0.07", "H 3.02 -3.08 0.31", "C -2.40 1.32 0.01", "H -4.07 -0.76 0.32", "H -2.80 -1.98 0.47", "H -2.93 -0.68 1.68", "H -1.65 1.95 -0.50", "H -2.41 1.59 1.08", "H -3.36 1.62 -0.41", "C -0.57 -1.61 2.74", "N 0.02 -0.47 2.07", "C 0.74 0.30 3.06", "H -1.18 -2.22 2.07", "H -1.22 -1.28 3.57", "H 0.19 -2.27 3.19", "H 1.16 1.21 2.64", "H 0.08 0.59 3.89", "H 1.57 -0.28 3.51", "C 2.36 1.51 0.25", "N 0.93 1.77 0.28", "C 0.63 3.14 0.62", "H 2.55 0.48 -0.09", "H 2.87 2.18 -0.45", "H 2.83 1.61 1.24", "H -0.45 3.31 0.64", "H 1.03 3.40 1.61", "H 1.07 3.83 -0.11", "Si -0.25 0.89 -3.41", "H 0.19 -1.65 -2.78", "H -3.18 -0.26 -1.66", "H 2.24 0.52 -2.88", "O 2.59 3.63 -2.19", "O -1.66 -3.72 -2.18", "H -2.37 1.55 -2.73", "O 2.64 -4.06 -2.13", "O -4.05 -0.20 -2.14", "O -1.63 3.86 -2.14", "N 0.32 -2.34 -3.53", "H 3.49 3.97 -2.35", "N 0.40 2.50 -3.31", "H 4.18 0.65 -2.32", "H 3.54 -3.71 -2.31", "N 0.18 0.10 -4.92", "N -1.94 1.11 -3.53", "H -2.42 -3.13 -2.37", "O 4.93 0.04 -2.16", "H 4.31 -1.94 -2.86", "H 1.15 5.12 -2.86", "N 2.77 1.15 -3.49", "N 0.39 -5.08 -3.31", "Si 2.09 2.73 -3.46"]}, "run_times": ["the ground state of a slab in VASP, in PBEsol and then r²SCAN and then HSE06, with its answer to a field (187 atoms): 2,291 s on 16 vCPUs (Intel Xeon).", "a core hole of a slab in VASP, in PBEsol and then r²SCAN and then HSE06, 5 runs (187 atoms): 882 to 1,629 s each on 16 vCPUs (AMD EPYC, Intel Xeon)."]}